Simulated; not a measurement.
{"material": "AlN with Be on 12.5% of the cation sites and Si on 12.5% of the cation sites, stress-free", "series": ["AlN with 6 X on cation sites and 6 Si on cation sites, in a cell of 48 formula units, stress-free: the element X changes", "AlN with 6 Be on cation sites and 6 X on cation sites, in a cell of 48 formula units, stress-free: the element X changes", "AlN with n Be on cation sites and n Si on cation sites, in a cell of 48 formula units, stress-free: the number n changes"], "method": "Plane-wave PAW DFT in our DFT code, with static nuclei, in a neutral periodic cell of 48 formula units, Al36Be6Si6N48. Structures were searched with the learned potential PET-MAD, which also proposed the steps, and relaxed on r²SCAN+rVV10's forces at the k-point (¼, ¼, ¼). Values in r²SCAN, PBEsol and LDA are each relaxed again in that functional, on its own lattice, and HSE06's are single points on the r²SCAN+rVV10 structures. Energies, gaps and charges are taken on four k-points that include Γ, after a search for lower electronic states, which also tries spin in the main method, and in the others if the gap is narrow. A gap is between the last filled and the first empty level there, a defect's included. The smooth cutoff is centred at 570 eV, or 510 eV in HSE06. The cell's size and c/a are free, and it keeps its hexagonal shape. The cations are in one fixed quasi-random arrangement. Coordinations are Hoppe's effective ones, with their weighted bond lengths. The dopants' and vacancies' sites aren't searched again in the reversed state, so it can differ in energy. Uniform reversal is a climbing elastic band on which the columns of atoms along c are held in step. The atoms are otherwise free. A barrier is its top over the starting state. That top wasn't tested for a second unstable direction, so a lower way may lie beside it. The polarisation is half the charge that a reversal moves along c, by Berry phases. Those phases, and the images' and the reversed state's energies, are at (¼, ¼, ¼). The steepest slope is the field along c at which the band's own path would run downhill throughout. Nothing is relaxed in a field, so it only estimates the intrinsic coercive field. Real films switch by nuclei and moving walls, at lower fields. The free path holds no atoms, and its barrier depends on the cell's size. It was searched with PET-MAD, on which its way between the saddles rests. The other methods have only the saddle that is highest in the main one.", "known_errors": ["The checks against measurements give mean differences, for r²SCAN+rVV10 unless another method is named. Our marks were set beforehand. A value's is in brackets, and changes between compositions or stresses have to be within 50% of their size, with 80% going the right way.", "The polarisation, against the remanent one of AlScN, AlBN, AlYN, AlGdN, GaScN and ZnMgO films: 7% off on 15 values (mark 10%); the changes are 37% off; 6 of 6 go the right way. This met our marks.", "The steepest slope of a uniform reversal's energy against its polarisation, in stress-free cells, against alloy films' coercive fields: 4.0 times as large on 9 values (mark 50%). This missed our marks. In clamped AlScN it's 6 times. Films switch by nuclei and moving walls.", "That slope's relative changes, against those of coercive fields: the changes are 39% off; 12 of 14 go the right way. This met our marks.", "Barriers have no measured values. Other dopants weren't checked, nor the effects of vacancies.", "VASP's r²SCAN+rVV10 differs by 1% on 6 barriers (of 228 meV per formula unit on average).", "In undoped crystals, on 24 barriers (of 409 meV per formula unit on average), the differences from the RPA are 3% for r²SCAN+rVV10, 4% for r²SCAN, 8% for PBEsol, 4% for LDA and 2% for HSE06.", "The free path is searched twice, the second time harder, and the lower sound one is kept. ", "Our DFT code warns that the Berry phases' mesh is coarse, but 2×2×4 k-points changed 7 polarisations by 0.2% at most.", "Another quasi-random arrangement of the dopants changed 12 uniform barriers by 4% on average, and 19 meV per formula unit at most."], "starting_state": {"r²SCAN+rVV10": {"a_A": 3.053, "c_A": 4.9, "c_over_a": 1.605, "mean_u": 0.3815, "least_and_most_buckling_of_a_column_A": [0.52, 0.7], "volume_per_cation_site_A3": 19.78, "by_element": {"Al": {"coordination": 3.9, "bond_A": 1.878, "bader_charge_e": 2.5}, "Si": {"coordination": 3.9, "bond_A": 1.766, "bader_charge_e": 3.16}, "Be": {"coordination": 3.8, "bond_A": 1.8, "bader_charge_e": 1.73}, "N": {"coordination": 3.9, "bond_A": 1.851, "bader_charge_e": -2.49}}}, "gap_eV": {"r²SCAN+rVV10": 4.17, "HSE06": 4.95}}, "uniform_reversal": {"by the layered hexagonal structure": {"motion": "Each buckled layer flattens, and buckles the other way.", "barrier_meV_per_formula_unit": {"r²SCAN+rVV10": 270.3, "r²SCAN": 278.7, "PBEsol": 232.9, "LDA": 232.5, "HSE06": 266.1}, "polarisation_uC_per_cm2": {"r²SCAN+rVV10": 140.0, "r²SCAN": 139.7, "PBEsol": 139.0, "LDA": 141.2}, "steepest_slope_as_a_field_there_and_back_MV_per_cm": {"r²SCAN+rVV10": [33.8, 33.2], "r²SCAN": [34.7, 33.8], "PBEsol": [29.4, 29.0], "LDA": [29.9, 29.5]}, "reversed_state's_energy_meV_per_formula_unit": {"r²SCAN+rVV10": -0.1, "r²SCAN": -0.4, "PBEsol": 0.5, "LDA": 0.8}, "r²SCAN+rVV10": {"anions'_mean_travel_against_the_cations_A": 1.162, "effective_charge_of_an_anion_over_that_travel_e": -2.98, "images": {"charge_switched_uC_per_cm2": [0.0, 8.0, 19.5, 36.8, 62.2, 96.6, 139.9, 183.2, 217.4, 242.8, 260.6, 272.3, 280.0], "energy_meV_per_formula_unit": [0.0, 18.6, 65.7, 133.7, 205.9, 255.3, 270.6, 254.0, 203.7, 133.3, 64.9, 17.7, -0.1], "largest_force_left_eV_per_A": 0.07}}, "top": {"r²SCAN+rVV10": {"a_A": 3.223, "c_A": 4.152, "c_over_a": 1.288, "mean_u": 0.4999, "least_and_most_buckling_of_a_column_A": [-0.01, 0.01], "volume_per_cation_site_A3": 18.68, "by_element": {"Al": {"coordination": 4.5, "bond_A": 1.928, "bader_charge_e": 2.53}, "Si": {"coordination": 4.3, "bond_A": 1.807, "bader_charge_e": 3.18}, "Be": {"coordination": 3.4, "bond_A": 1.798, "bader_charge_e": 1.75}, "N": {"coordination": 4.3, "bond_A": 1.895, "bader_charge_e": -2.51}}}, "gap_eV": {"r²SCAN+rVV10": 3.5, "HSE06": 4.18}}}}, "lowest_free_path_found": {"search": "PET-MAD relaxed 10 paths, towards 1 reversed state. The one that was kept, by its r²SCAN+rVV10 top, began as the route by the layered hexagonal structure, taken by single columns. It has 20 high summits in PET-MAD, of which r²SCAN+rVV10 refined 1.", "barrier_meV_per_formula_unit": {"r²SCAN+rVV10": 76.2, "r²SCAN": 72.2, "PBEsol": 76.0, "LDA": 79.4, "HSE06": 73.3}, "r²SCAN+rVV10": {"barrier_eV_per_cell": 3.66, "barrier_over_the_lowest_uniform_one": 0.28, "columns_at_the_top": {"under a fifth of the way": 9, "on their way": 1, "over four fifths of the way": 14}}, "top": {"r²SCAN+rVV10": {"a_A": 3.062, "c_A": 4.977, "c_over_a": 1.626, "mean_u": 0.5249, "least_and_most_buckling_of_a_column_A": [-0.73, 0.66], "volume_per_cation_site_A3": 20.2, "by_element": {"Al": {"coordination": 3.9, "bond_A": 1.873, "bader_charge_e": 2.5}, "Si": {"coordination": 4.0, "bond_A": 1.761, "bader_charge_e": 3.16}, "Be": {"coordination": 3.7, "bond_A": 1.785, "bader_charge_e": 1.73}, "N": {"coordination": 3.8, "bond_A": 1.845, "bader_charge_e": -2.49}}}, "gap_eV": {"r²SCAN+rVV10": 3.91, "HSE06": 4.68}}}, "changes": {"from": "AlN, stress-free", "the barrier to uniform reversal by the layered hexagonal structure, in meV per formula unit": {"r²SCAN+rVV10": 44.1, "r²SCAN": 43.9, "PBEsol": 38.4, "LDA": 38.4, "HSE06": 42.5, "methods_agree_on_the_sign": "yes"}, "the barrier on the lowest free path found, in meV per formula unit": {"r²SCAN+rVV10": -18.8, "r²SCAN": -19.2, "PBEsol": -16.5, "LDA": -16.6, "HSE06": -18.7, "methods_agree_on_the_sign": "yes"}, "the polarisation that reverses by the layered hexagonal structure, in μC/cm²": {"r²SCAN+rVV10": 5.0, "r²SCAN": 5.0, "PBEsol": 5.2, "LDA": 5.2, "methods_agree_on_the_sign": "yes"}}, "r²SCAN+rVV10_structure_at_the_top_by_the_layered_hexagonal_structure": {"cell_A": [[9.669, 0.0, 0.0], [0.0, 11.165, 0.0], [0.0, 0.0, 8.304]], "fractional_positions": {"Al": "0.9959 0.9952 0.9705; 0.1763 0.2452 0.9653; 0.0039 0.1668 0.2204; 0.1708 0.4152 0.2164; 0.0051 0.9962 0.4710; 0.1763 0.2428 0.4750; 0.0051 0.1650 0.7208; 0.1722 0.4129 0.7229; 0.0023 0.4984 0.9657; 0.0003 0.6665 0.2245; 0.1736 0.9170 0.2129; 0.0036 0.4997 0.4746; 0.1728 0.7530 0.4840; 0.0014 0.6666 0.7168; 0.1764 0.9223 0.7287; 0.3383 0.1613 0.2221; 0.4965 0.4159 0.2198; 0.4924 0.2491 0.4862; 0.3367 0.5019 0.9498; 0.4951 0.7571 0.9601; 0.4960 0.9228 0.2121; 0.4933 0.7546 0.4807; 0.4931 0.9250 0.7269; 0.8319 0.2470 0.9666; 0.6616 0.1681 0.2200; 0.6586 0.0009 0.4710; 0.8331 0.2479 0.4746; 0.6617 0.1667 0.7211; 0.8312 0.4155 0.7194; 0.6627 0.4967 0.9594; 0.8296 0.7538 0.9668; 0.8266 0.9208 0.2183; 0.6602 0.4988 0.4814; 0.8307 0.7515 0.4747; 0.6589 0.6656 0.7217; 0.8276 0.9209 0.7228", "Si": "0.1667 0.7475 0.9586; 0.4979 0.2513 0.9569; 0.3324 0.6631 0.2192; 0.3367 0.5026 0.4886; 0.8332 0.4175 0.2212; 0.6636 0.6645 0.2193", "Be": "0.3628 0.0164 0.9632; 0.3342 0.0011 0.4769; 0.3325 0.1607 0.7177; 0.4990 0.4141 0.7224; 0.3368 0.6664 0.7214; 0.6616 0.9964 0.9690", "N": "0.0000 0.9975 0.2204; 0.1691 0.2518 0.2212; 0.0010 0.1672 0.4687; 0.1793 0.4223 0.4715; 0.9999 0.9981 0.7209; 0.1742 0.2470 0.7190; 0.0021 0.1655 0.9722; 0.1701 0.4178 0.9669; 0.9936 0.4953 0.2216; 0.1743 0.7425 0.2179; 0.0014 0.6682 0.4700; 0.1770 0.9174 0.4735; 0.9996 0.4978 0.7185; 0.1771 0.7413 0.7262; 0.0065 0.6675 0.9721; 0.1506 0.8971 0.9690; 0.3317 0.9990 0.1922; 0.5017 0.2541 0.2170; 0.3369 0.1560 0.4632; 0.4890 0.4224 0.4618; 0.3331 0.0114 0.7465; 0.4956 0.2591 0.7266; 0.3473 0.1748 0.9793; 0.4990 0.4122 0.9776; 0.3324 0.5073 0.2213; 0.4991 0.7382 0.2191; 0.3332 0.6578 0.4534; 0.4868 0.9178 0.4682; 0.3406 0.5065 0.7150; 0.4896 0.7462 0.7215; 0.3253 0.6697 0.9873; 0.5111 0.9200 0.9708; 0.6641 0.0037 0.2326; 0.8327 0.2601 0.2184; 0.6644 0.1733 0.4729; 0.8323 0.4183 0.4613; 0.6634 0.0019 0.7079; 0.8351 0.2509 0.7225; 0.6576 0.1701 0.9684; 0.8328 0.4185 0.9792; 0.6743 0.5034 0.2215; 0.8227 0.7434 0.2179; 0.6623 0.6666 0.4616; 0.8335 0.9150 0.4692; 0.6610 0.4966 0.7192; 0.8296 0.7467 0.7232; 0.6616 0.6639 0.9792; 0.8220 0.9200 0.9716"}}, "run_times": ["one route's r²SCAN+rVV10 relaxations and elastic bands in our DFT code, with starts and steps from PET-MAD (96 atoms): 946 s on 8 vCPUs (Intel Xeon).", "a search for paths with PET-MAD, and its r²SCAN+rVV10 saddles in our DFT code, 2 runs (96 atoms): 2,527 to 5,837 s each on 16 vCPUs (AMD EPYC).", "r²SCAN+rVV10 single points in our DFT code, with a search for lower electronic states and Bader charges (96 atoms): 349 s on 8 vCPUs (AMD EPYC).", "the phases, bands and saddle relaxed again in r²SCAN, in our DFT code, with steps from PET-MAD (96 atoms): 517 s on 8 vCPUs (Intel Xeon).", "r²SCAN single points in our DFT code, with a search for lower electronic states (96 atoms): 75 s on 8 vCPUs (AMD EPYC).", "the phases, bands and saddle relaxed again in PBEsol, in our DFT code, with steps from PET-MAD (96 atoms): 380 s on 8 vCPUs (Intel Xeon).", "PBEsol single points in our DFT code, with a search for lower electronic states (96 atoms): 102 s on 8 vCPUs (Intel Xeon).", "the phases, bands and saddle relaxed again in LDA, in our DFT code, with steps from PET-MAD (96 atoms): 333 s on 8 vCPUs (AMD EPYC).", "LDA single points in our DFT code, with a search for lower electronic states (96 atoms): 72 s on 8 vCPUs (Intel Xeon).", "HSE06 single points in our DFT code, with a search for lower electronic states (96 atoms): 29 s on one H100.", "r²SCAN+rVV10 single points in our DFT code, with a search for lower electronic states and Berry phases (96 atoms): 361 s on 8 vCPUs (Intel Xeon).", "r²SCAN single points in our DFT code, with a search for lower electronic states and Berry phases (96 atoms): 104 s on 8 vCPUs (AMD EPYC).", "PBEsol single points in our DFT code, with a search for lower electronic states and Berry phases (96 atoms): 80 s on 8 vCPUs (Intel Xeon).", "LDA single points in our DFT code, with a search for lower electronic states and Berry phases (96 atoms): 91 s on 8 vCPUs (Intel Xeon)."]}